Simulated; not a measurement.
{"formula": "Y2O3", "space_group": "Pnma", "property": "band gap", "method": {"name": "HSE06, without phonons or spin–orbit coupling, but for the values that name the coupling", "program": "dft"}, "caution": "The crystal's structure or ground state is in some doubt; see the notes after the results.", "values": {"band_gap_eV": 4.28, "gap_type": "direct", "valence_top_at": "Γ", "conduction_bottom_at": "Γ", "least_direct_gap_eV": 4.28, "band_gap_with_spin_orbit_eV": 4.27}, "measured": ["Measured on Y2O3 (Ia-3): band gap 5.6 eV (approximate).", "Measured on Y2O3 (cubic, Ia-3): band gap 5.6 eV."], "structure": {"cell": {"a": 5.975, "b": 3.315, "c": 12.926}, "sites": [["Y", "4c", 0.1823, 0.25, 0.1981], ["Y", "4c", 0.2593, 0.25, 0.9492], ["O", "4c", 0.0257, 0.25, 0.3915], ["O", "4c", 0.1286, 0.25, 0.7807], ["O", "4c", 0.3613, 0.25, 0.5631]], "relaxed_in": "r²SCAN", "starting_structure": "a calculated one from the Materials Cloud three-dimensional crystals database, as copied in the data set Massive Atomic Diversity"}, "ground_state": {"method": "r²SCAN", "program": "dft", "energy_above_hull_meV_per_atom": 101, "band_gap_eV": 3.3, "magnetic_order": "none"}, "notes_on_the_results": {"notes": ["The gap with spin–orbit coupling is HSE06's, less the 0.01 eV that the coupling takes from the gap in r²SCAN on this structure.", "The remaining notes are on the crystal's structure and ground state.", "The crystal lies 101 meV per atom above another structure of this formula, a measured one (COD 1513300) in space group Ia-3."], "on_the_method": {"known_error": "In our tests on crystals other than halides to which it gave 4 to 6 eV, HSE06 missed 14 measured band gaps by 0.4 eV on average, nearly always too narrow, and 28 edges of absorption by as much, either way."}}, "run_times": {"this_property": ["HSE06 single point with band energies (20 atoms, 24 k-points, bands at 2 k-points): 40 s on 16 vCPUs (AMD EPYC).", "r²SCAN+SOC single point with band energies (20 atoms, 36 k-points, with a search for the band edges): 7.7 min on 16 vCPUs (AMD EPYC).", "Together these used 2.2 vCPU-hours.", "Of these, the runs added for a study of the band edges with spin–orbit coupling used 2.0 vCPU-hours."]}}